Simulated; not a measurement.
{"material": "amorphous Ba₀.₈La₀.₂O₁.₁ on 4H-SiC", "family": "amorphous insulators on GaN and silicon carbide", "design": {"channel": "4H-SiC", "host": "Ba", "guest": "La", "share": 0.2, "nitrogen": 0}, "what": "band alignment of amorphous Ba₀.₈La₀.₂O₁.₁ on 4H-SiC(0001)", "method": "The line-up is the mean of 10 stacks in r²SCAN, and the insulator's edges are the median of 6 vibrating cells in dielectric-dependent PBE0. All were quenched with the learned potential PET-MAD. The channel's edges are HSE06's, with spin–orbit coupling. The code is our DFT code, but for the channel's lattice and spin–orbit shift and the permittivity, which are VASP's. The interfaces are abrupt, with no interlayer. A stack has a gap if r²SCAN gives it over 0.3 eV at its one k-point. The others are averaged in, and the barriers are unsound if they are the majority. The optical permittivity is from r²SCAN in VASP.", "check_against_measurements": {"summary": "Barriers for holes were compared with 18 photoemission values from three groups, mostly of simple oxides on GaN. A change of insulator within one group's values was 0.63 eV off, against 1.03 eV for predicting no change, but among the metal oxides alone it was hardly better than predicting no change. Barriers for electrons failed the same check (1.6 eV off, no better than no change), and oxynitrides, the interface's own dipole and the other properties are unchecked.", "properties": {"barrier for holes": {"bar": "missed, with an error in a change of 0.63 eV, where 0.5 was allowed and predicting no change gives 1.03", "least_change_taken_as_resolved": "0.65 eV"}}, "failed": {"barrier for electrons": "an error in a change of 1.63 eV, against a bar of 0.50 and 1.60 for predicting no change"}}, "known_limit": "Against 12 measured cases on GaN and SiC, ten of this method's conduction edges were within about 0.8 eV, as often high as low. MgO's was about 3 eV too low, and that of an oxide of Al and Ti 1.5 eV too high. So a change in the barrier for electrons between insulators was no better than predicting none.", "caveats": ["By our own rule, a cell is partly crystallised if its cations' strongest Bragg peak is over half a perfect crystal's. Glassy ones have 0.15 to 0.4 of it, and some lie between.", "The hybrid's gaps of these glasses can miss those of real films by about 2 eV either way. Silica's is 9.9 eV against a measured 8.9 (Afanas'ev and Stesmans, 2000), and MgO's barriers on GaN are 2.3 eV for holes and 0.1 for electrons, against a measured 1.2 and 2.8 (Supardan and colleagues, 2019)."], "percent_of_stacks_with_a_gap": 90.0, "channel_gap_ev": 3.137, "values": {"electron_barrier_ev": -0.223, "hole_barrier_ev": 1.29, "insulator_gap_ev": 4.204}, "standard_errors_of_sampling": {"electron_barrier_ev": 0.2, "hole_barrier_ev": 0.13, "insulator_gap_ev": 0.149}, "partly_crystallised_but_counted_with_the_rest": {"stacks": "0 of 10", "cells_of_the_glass": "0 of 6"}, "definitions": "The barrier for holes is the channel's valence edge less the insulator's, and that for electrons is the insulator's conduction edge less the channel's. By our own rule, the glass's valence edge passes over one filled level for every 20 anions, which in oxides usually puts it 0.2 to 0.7 eV under the highest, and with nitrogen can put it further. Its conduction edge passes over up to as many empty levels that are spread over fewer than ten atoms.", "run_times": ["r²SCAN and HSE06 on the channel's crystal in our DFT code (8 atoms): 8 s on 16 vCPUs (Intel Xeon).", "melt, quench and vibrations of the glass with PET-MAD, 6 runs (84 atoms): 1,101 to 1,841 s each on 4 vCPUs (AMD EPYC).", "r²SCAN relaxation of the glass in our DFT code, 6 runs (84 atoms): 346 to 811 s each on 16 vCPUs (AMD EPYC, Intel Xeon).", "levels of the glass in our DFT code, once with HSE06 and twice with dielectric-dependent PBE0, 6 runs (84 atoms): 245 to 793 s each on 16 vCPUs (AMD EPYC, Intel Xeon).", "melt and quench of the insulator on the channel with PET-MAD, 10 runs (264 atoms): 775 to 1,111 s each on 16 vCPUs (AMD EPYC).", "r²SCAN relaxation of the stack in our DFT code, 10 runs (360 atoms): 279 to 1,041 s each on 16 vCPUs (Intel Xeon)."]}